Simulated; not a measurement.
{"formula": "Cs2Hg3I8", "space_group": "Cm", "property": "spin–orbit splittings at the band edges", "method": {"name": "r²SCAN with spin–orbit coupling", "program": "dft", "known_error": "In our tests on 11 semiconductors with no atom heavier than tellurium, r²SCAN's split-off energies were typically 5% under the measured ones (in Carrier and Wei, arXiv:cond-mat/0403409), while its gaps are usually too narrow, and its spin splittings have had only one test against measurement (Sakano et al., arXiv:1205.3005)."}, "notes": ["The bands, and so the gap, were made self-consistent with spin–orbit coupling, with no atom moved.", "Coordinates of k are in the reciprocal axes of the conventional cell.", "The remaining notes are on the crystal's structure and ground state.", "The gap of a halide in r²SCAN+rVV10 is typically 25 to 35% too narrow, by our tests.", "With spin–orbit coupling a gap in r²SCAN+rVV10 is usually too narrow, so it needn't be nearer the real one than the gap without."], "caution": "Some of these results are doubtful; see the notes after them.", "values": {"r²SCAN_gap_without_the_coupling_eV": 2.06, "r²SCAN_gap_with_the_coupling_eV": 1.8, "valence_top_at": "Γ", "conduction_bottom_at": "near k = (0, 0.08, 0)", "valence_spin_splitting_meV": 0, "valence_spin_splitting_coefficient_α_eV_Å": 0.09, "conduction_spin_splitting_meV": 13, "conduction_spin_splitting_coefficient_α_eV_Å": 0.28}, "structure": {"cell": {"a": 7.37, "b": 21.858, "c": 7.665, "beta": 110.16}, "sites": [["Cs", "4b", 0, 0.1309, 0], ["Hg", "2a", 0.2257, 0, 0.5516], ["Hg", "4b", 0.3784, 0.1942, 0.6405], ["I", "2a", 0.3204, 0, 0.9272], ["I", "2a", 0.8759, 0, 0.2753], ["I", "4b", 0.0101, 0.3067, 1.0202], ["I", "4b", 0.4606, 0.3086, 0.4961], ["I", "4b", 0.4777, 0.0943, 0.4646]], "relaxed_in": "r²SCAN+rVV10", "starting_structure": "a calculated one from the Materials Project"}, "ground_state": {"method": "r²SCAN+rVV10", "program": "dft", "energy_above_hull_meV_per_atom": 0, "magnetic_order": "none"}, "notes_on_the_results": {"notes": ["Without the coupling, the valence edge at Γ has three levels within 139 meV. With it, the second pair of levels there lies 125 meV lower than the first, and the third 455 meV lower. The closest fit to one threefold level has a split-off energy of 379 meV. That doesn't count as a value, since without the coupling another level lies only 218 meV beyond them, and may be among those pairs.", "Without the coupling, the conduction edge isn't a threefold level that lies clear of the other bands, so it gets no split-off energy.", "Spins at the valence edge: the band's two branches lie within 1 meV of each other. Near Γ they part by 2αk, with a linear coefficient α of 0.09 eV Å roughly along [1 0 2], 0.07 along [0 1 0], and next to nothing at right angles to both. The spins turn the opposite way to k as k goes round the point, in Dresselhaus's pattern. Their component along any one axis makes up at most 70% of their squared length, with each direction of k weighted by its splitting squared. But the spin–orbit field that splits the branches keeps less to one axis than the spins do, since they follow it more fully along some axes than along others. The field's share, which is the largest α² over the sum of α² along α's three principal axes, is 63%, and counts as the overall share. Rashba's pattern makes up 5% of the spins' squared length, with the same weights.", "Spins at the conduction edge: the band's two branches lie 13 meV apart. The edge lies 0.024 Å⁻¹ from Γ, where time reversal makes them meet, and 2.1 meV lower than the band there. Near Γ they part by 2αk, with a linear coefficient α of 0.28 eV Å along [0 1 0], 0.13 along [3 0 −2], and next to nothing at right angles to both. The spins mix Rashba's pattern with Dresselhaus's. Their component along any one axis makes up at most 84% of their squared length, with each direction of k weighted by its splitting squared. Rashba's pattern makes up 85% of the spins' squared length, with the same weights."]}, "run_times": {"this_property": ["r²SCAN single point (13 atoms, 20 k-points): 12 s on 4 vCPUs (AMD EPYC).", "r²SCAN single point (13 atoms, 75 k-points): 31 s on 16 vCPUs (Intel Xeon).", "r²SCAN single point with band energies (13 atoms, 20 k-points, bands at 53 k-points): 18 s on 16 vCPUs (AMD EPYC).", "r²SCAN single point with band energies (13 atoms, 20 k-points, bands at 5 k-points): 22 s on 4 vCPUs (AMD EPYC).", "r²SCAN+SOC single point with band energies (13 atoms, 20 k-points, with a search for the band edges over many further k-points): 1.7 min on 16 vCPUs (AMD EPYC).", "Together these used 43 vCPU-minutes."]}}